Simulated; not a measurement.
{"formula": "HfZrSnC", "space_group": "P-3m1", "property": "relaxed structure and formation energy", "method": {"name": "r²SCAN", "program": "dft", "known_error": "On alloys and other crystals with few anions or none in our tests, it missed measured formation enthalpies by 0.05 eV per atom and volumes by 1.5% on average. Its competing phases and elements may have used any of our builds. Put on one zero, their energies agreed within 0.13 meV per atom in nine of ten, but about one magnetic run in fifty ended in another state."}, "notes": ["A learned potential took the relaxation's first steps, and DFT finished it. No distortion of lower symmetry was looked for, except any that an order of spins or orbitals brings, so the crystal may be unstable against one.", "The values with spin–orbit coupling rest on a further run, with no atom moved. All the others leave it out.", "The hull is built from a list of measured and predicted phases of these elements, in the same method. Most of those were relaxed by a learned potential and then loosely by DFT, which in a few left the potential's cell as it was.", "In our tests the cohesive energies of 22 transition metals missed by 0.4 eV per atom on average, and a compound carries its elements' errors in proportion.", "The states at the Fermi level are averaged over about 0.1 eV.", "A label such as C1 counts that element's sites, in the structure's order.", "r²SCAN puts grey tin, the reference for Sn, about 0.1 eV per atom too far below white tin, the metal (against the real difference in Mehl et al., arXiv:2010.07168). So a metal's formation energy can be about 0.1 eV too high for each Sn atom, as our fit to measured intermetallics also finds, with a wide scatter. That changes its energy above the hull only where elemental Sn is a competing phase."], "structure": {"cell": {"a": 3.35, "c": 14.562}, "sites": [["Hf", "2d", "1/3", "2/3", 0.0838], ["Zr", "2d", "1/3", "2/3", 0.4136], ["Sn", "2d", "1/3", "2/3", 0.7526], ["C", "1a", 0, 0, 0], ["C", "1b", 0, 0, 0.5]], "relaxed_in": "r²SCAN", "before_relaxation": {"source": "a calculated one from the Open Quantum Materials Database", "space_group": "P-3m1", "cell": {"a": 3.353, "c": 14.669}, "sites": [["Hf", "2d", "1/3", "2/3", 0.0833], ["Zr", "2d", "1/3", "2/3", 0.4138], ["Sn", "2d", "1/3", "2/3", 0.7522], ["C", "1a", 0, 0, 0], ["C", "1b", 0, 0, 0.5]]}}, "values": {"formation_energy_eV_per_atom": -0.856, "energy_above_hull_meV_per_atom": 10, "cohesive_energy_eV_per_atom": 6.59, "band_gap_eV": 0.0, "states_at_fermi_level_per_eV_per_atom": 0.39, "unenhanced_sommerfeld_coefficient_mJ_per_K2_per_mol_of_atoms": 0.91, "density_g_per_cm3": 9.4, "volume_Å3_per_atom": 17.69, "magnetic_order": "none", "formation_energy_with_spin_orbit_eV_per_atom": -0.856, "band_gap_with_spin_orbit_eV": 0.0, "states_at_fermi_level_with_spin_orbit_per_eV_per_atom": 0.39, "dimensions_of_bonding": 3, "is_polar": false, "nearest_neighbours_Å": {"Hf–C": 2.29, "Zr–C": 2.31, "Hf–Sn": 3.07}, "neighbours": {"Hf": "3 C at 2.29 Å, 3 Sn at 3.07 Å and 9 Hf (3 at 3.11 and 6 at 3.35 Å)", "Zr": "3 C at 2.31 Å, 3 Sn at 3.10 Å and 9 Zr (3 at 3.17 and 6 at 3.35 Å)", "Sn": "3 Hf at 3.07 Å, 3 Zr at 3.10 Å and 6 Sn at 3.35 Å [anticuboctahedron]", "C1": "6 Hf at 2.29 Å [CHf₆ octahedron, angles 86 to 94°]", "C2": "6 Zr at 2.31 Å [CZr₆ octahedron, angles 87 to 93°]"}, "lowest_mixture_of_other_formulas": [{"formula": "Hf3SnC2", "space_group": "P6_3/mmc", "share_of_atoms": 0.5, "formation_energy_eV_per_atom": -0.948, "structure_is_by_analogy": true}, {"formula": "Zr2SnC", "space_group": "P6_3/mmc", "share_of_atoms": 0.333, "formation_energy_eV_per_atom": -0.879, "structure_is_from": "the Materials Project"}, {"formula": "Zr5Sn4", "space_group": "P6_3/mcm", "share_of_atoms": 0.125, "formation_energy_eV_per_atom": -0.65, "structure_is_from": "the Materials Project"}, {"formula": "ZrSn2", "space_group": "Fddd", "share_of_atoms": 0.042, "formation_energy_eV_per_atom": -0.434, "structure_is_from": "the Materials Project"}], "energy_above_that_mixture_meV_per_atom": 10}, "notes_on_the_results": {"notes": ["Through its 3 C, Hf shares edges with 3 Hf, and corners with 9 Hf (Hf–C–Hf 94 to 180°). Through its 3 C, Zr shares edges with 3 Zr, and corners with 9 Zr (Zr–C–Zr 93 to 180°). That count leaves out Sn.", "The formation energy is relative to hcp Hf, ω-Zr (lower in r²SCAN than its usual form), grey Sn and graphite.", "Another structure of this formula, one from OQMD in space group P6_3mc, lies 2 meV per atom below the crystal, which counts as a tie, and has nearly the same volume.", "No lower state came from starting with parallel spins."]}, "run_times": {"relaxation_and_ground_state": ["The learned potential PET-MAD, first guess at the structure, which DFT may not use (8 atoms): 18 s on 4 vCPUs (AMD EPYC).", "r²SCAN single point, 5 runs (8 atoms): from 6 s (98 k-points, spin-polarised) to 14 s (900 k-points) on 4 vCPUs (AMD EPYC), summing to 47 s.", "r²SCAN relaxation (8 atoms, 288 k-points, 4 steps): 10 s on 4 vCPUs (AMD EPYC).", "r²SCAN relaxation (8 atoms, 900 k-points, 4 steps): 13 s on 16 vCPUs (AMD EPYC).", "r²SCAN single point with band energies (8 atoms, 432 k-points, bands at 182 k-points): 7 s on 16 vCPUs (AMD EPYC).", "r²SCAN single point with density of states (8 atoms, 162 k-points, 1,296-point k-mesh for the density of states): 11 s on 4 vCPUs (AMD EPYC).", "r²SCAN+SOC single point with density of states (8 atoms, 162 k-points, 1,296-point k-mesh for the density of states): 19 s on 16 vCPUs (AMD EPYC).", "Together these used 16 vCPU-minutes."]}}